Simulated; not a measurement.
{"formula": "FrBiMnCl6", "space_group": "P312", "property": "Bader charges", "method": {"name": "r²SCAN+U+rVV10 (U = 1.7 eV on Mn), with Bader's analysis of the density", "program": "our DFT code", "known_error": "In our tests on over 100 crystals, our DFT code's and VASP's mean charges of an element differed by 0.01 e in the median, and by about 0.3 e at most, in perchlorates, where our DFT code's match a calculation with all the electrons."}, "notes": ["A Bader charge is not an oxidation state: in a salt it's usually smaller, and in an alloy it also counts how the atoms share the space.", "Our own script averages the atoms' charges, and gives any maximum of the density on a bond between two like atoms of a non-metal or metalloid to those atoms.", "The values leave out spin–orbit coupling.", "The remaining notes are on the crystal's structure and ground state.", "Nearly all the compounds of Fr from which the hull is built are copies of like elements' compounds, so a missing competing phase is likelier than usual.", "In our tests on five chlorides and bromides, the gap in r²SCAN with a U was up to 1.5 eV too narrow.", "With spin–orbit coupling a gap in r²SCAN+U+rVV10 is usually too narrow, so it needn't be nearer the real one than the gap without.", "r²SCAN+U+rVV10 can choose the wrong magnetic order, or give one to a crystal that really has none."], "caution": "The crystal's structure or ground state is in some doubt; see the notes after the results.", "values": {"mean_charges_e": {"Fr": 0.91, "Bi": 1.77, "Mn": 1.46, "Cl": -0.69}, "mean_basin_volumes_Å3": {"Fr": 44.2, "Bi": 20.4, "Mn": 11.4, "Cl": 33.9}}, "structure": {"cell": {"a": 6.839, "c": 7.824}, "sites": [["Fr", "1a", 0, 0, 0], ["Bi", "1d", "1/3", "2/3", 0.5], ["Mn", "1f", "2/3", "1/3", 0.5], ["Cl", "6l", 0.3822, 0.0188, 0.3073]], "relaxed_in": "r²SCAN+U+rVV10 (U = 1.7 eV on Mn)", "starting_structure": "a guess, made by putting other elements into another crystal's structure, with its cell estimated from like compounds, by learned potentials and a fit to DFT's volumes"}, "ground_state": {"method": "r²SCAN+U+rVV10", "program": "our DFT code", "energy_above_hull_meV_per_atom": 38, "magnetic_order": "ferromagnetic", "kind_of_order_is_decided_in_this_method": false}, "notes_on_the_results": {"notes": ["The basins leave out 12% of the cell, where the density is under 0.001 electrons per bohr³.", "The remaining notes are on the crystal's structure and ground state.", "The magnetic order is undecided, since the lowest states are too close to rank with confidence.", "The gap depends on the order: in r²SCAN+U+rVV10 and on the same k-points, another state, with opposed spins and no net moment, has a gap that is 0.07 eV wider."]}, "run_times": {"this_property": ["Our DFT code, r²SCAN+U+rVV10 single point with Bader charges (9 atoms, 180 k-points, spin-polarised): 40 s on 16 vCPUs (Intel Xeon)."]}}